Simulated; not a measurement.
{"material": "amorphous Zr₀.₈La₀.₂O₁.₆₃N₀.₁₈ on GaN", "family": "amorphous insulators on GaN and silicon carbide", "design": {"channel": "GaN", "host": "Zr", "guest": "La", "share": 0.2, "nitrogen": 0.1}, "what": "one periodic stack of amorphous Zr₀.₈La₀.₂O₁.₆₃N₀.₁₈ and GaN(0001), with two interfaces", "formula": "Ga120La7Zr28H18N127O65", "method": "Quenched from the melt with the learned potential PET-MAD, and partly relaxed in r²SCAN with the channel's inner planes held. The barriers use this stack's line-up, HSE06 edges for the channel, and dielectric-dependent PBE0 edges for the vibrating glass. The channel is two mirrored halves, whose backs are capped with hydrogen and face each other across a gap.", "check_against_measurements": {"summary": "Barriers for holes were compared with 18 photoemission values from three groups, mostly of simple oxides on GaN. A change of insulator within one group's values was 0.63 eV off, against 1.03 eV for predicting no change, but among the metal oxides alone it was hardly better than predicting no change. Barriers for electrons failed the same check (1.6 eV off, no better than no change), and oxynitrides, the interface's own dipole and the other properties are unchecked.", "properties": {"barrier for holes": {"bar": "missed, with an error in a change of 0.63 eV, where 0.5 was allowed and predicting no change gives 1.03", "least_change_taken_as_resolved": "0.65 eV"}}, "failed": {"barrier for electrons": "an error in a change of 1.63 eV, against a bar of 0.50 and 1.60 for predicting no change"}}, "known_limit": "Against 12 measured cases on GaN and SiC, ten of this method's conduction edges were within about 0.8 eV, as often high as low. MgO's was about 3 eV too low, and that of an oxide of Al and Ti 1.5 eV too high. So a change in the barrier for electrons between insulators was no better than predicting none.", "caveats": ["By our own rule, a cell is partly crystallised if its cations' strongest Bragg peak is over half a perfect crystal's. Glassy ones have 0.15 to 0.4 of it, and some lie between.", "The hybrid's gaps of these glasses can miss those of real films by about 2 eV either way. Silica's is 9.9 eV against a measured 8.9 (Afanas'ev and Stesmans, 2000), and MgO's barriers on GaN are 2.3 eV for holes and 0.1 for electrons, against a measured 1.2 and 2.8 (Supardan and colleagues, 2019)."], "against_photoemission": "This very pair wasn't compared. In the check's ZrO₂ on GaN, the insulator's conduction edge over the channel's valence edge is 0.32 eV below one group's measured value, and the barrier for holes is 0.75 eV above one group's measured value. Nitrogen moves the valence edge, and this design may miss by another amount.", "quench_ps": 13.8, "partly_crystallised": false, "strongest_bragg_peak_of_the_cations": 0.493, "barriers_ev": {"electrons": 1.174, "holes": 0.291}, "r2scan_gap_at_one_k_point_ev": 2.11, "largest_force_left_ev_angstrom": 0.071, "structure_from_learned_potential": {"lattice_angstrom": [[9.567, 5.524, 0.0], [-9.567, 5.524, 0.0], [0.0, 0.0, 44.462]], "sites_fractional": [["Ga", 0.0015, 0.5046, 0.63], ["Ga", 0.1713, 0.8346, 0.6334], ["Ga", 0.0034, 0.0017, 0.6324], ["Ga", 0.1693, 0.3315, 0.6312], ["Ga", 0.3342, 0.6696, 0.6292], ["Ga", 0.3388, 0.1682, 0.6332], ["Ga", 0.5021, 0.5012, 0.6303], ["Ga", 0.6702, 0.8363, 0.63], ["Ga", 0.5028, 0.0016, 0.6314], ["Ga", 0.6682, 0.3371, 0.6289], ["Ga", 0.8333, 0.6697, 0.6294], ["Ga", 0.8351, 0.1716, 0.6283], ["N", 0.1672, 0.6697, 0.616], ["N", 0.3356, 0.0014, 0.6179], ["N", 0.1715, 0.1662, 0.6172], ["N", 0.3346, 0.5001, 0.6164], ["N", 0.5036, 0.8364, 0.6163], ["N", 0.4994, 0.3335, 0.6165], ["N", 0.6668, 0.6686, 0.6161], ["N", 0.8383, 0.004, 0.6166], ["N", 0.6655, 0.1685, 0.6156], ["N", 0.8341, 0.5036, 0.6154], ["N", 0.0044, 0.8358, 0.6174], ["N", 0.0052, 0.3379, 0.6169], ["Ga", 0.1666, 0.6676, 0.5725], ["Ga", 0.3333, 0.0002, 0.5735], ["Ga", 0.1676, 0.1664, 0.5732], ["Ga", 0.3333, 0.4997, 0.5726], ["Ga", 0.5006, 0.8341, 0.5725], ["Ga", 0.499, 0.3327, 0.5726], ["Ga", 0.6665, 0.6667, 0.5722], ["Ga", 0.8346, 0.0003, 0.5726], ["Ga", 0.6657, 0.1664, 0.5721], ["Ga", 0.8335, 0.5006, 0.572], ["Ga", 0.0015, 0.8343, 0.5732], ["Ga", 0.0015, 0.3345, 0.5726], ["N", 0.0, 0.5, 0.5582], ["N", 0.1667, 0.8333, 0.5582], ["N", 0.0, 0.0, 0.5582], ["N", 0.1667, 0.3333, 0.5582], ["N", 0.3333, 0.6667, 0.5582], ["N", 0.3333, 0.1667, 0.5582], ["N", 0.5, 0.5, 0.5582], ["N", 0.6667, 0.8333, 0.5582], ["N", 0.5, 0.0, 0.5582], ["N", 0.6667, 0.3333, 0.5582], ["N", 0.8333, 0.6667, 0.5582], ["N", 0.8333, 0.1667, 0.5582], ["Ga", 0.0, 0.5, 0.5142], ["Ga", 0.1667, 0.8333, 0.5142], ["Ga", 0.0, 0.0, 0.5142], ["Ga", 0.1667, 0.3333, 0.5142], ["Ga", 0.3333, 0.6667, 0.5142], ["Ga", 0.3333, 0.1667, 0.5142], ["Ga", 0.5, 0.5, 0.5142], ["Ga", 0.6667, 0.8333, 0.5142], ["Ga", 0.5, 0.0, 0.5142], ["Ga", 0.6667, 0.3333, 0.5142], ["Ga", 0.8333, 0.6667, 0.5142], ["Ga", 0.8333, 0.1667, 0.5142], ["N", 0.1667, 0.6667, 0.4998], ["N", 0.3333, 1.0, 0.4998], ["N", 0.1667, 0.1667, 0.4998], ["N", 0.3333, 0.5, 0.4998], ["N", 0.5, 0.8333, 0.4998], ["N", 0.5, 0.3333, 0.4998], ["N", 0.6667, 0.6667, 0.4998], ["N", 0.8333, 1.0, 0.4998], ["N", 0.6667, 0.1667, 0.4998], ["N", 0.8333, 0.5, 0.4998], ["N", 0.0, 0.8333, 0.4998], ["N", 1.0, 0.3333, 0.4998], ["Ga", 0.1667, 0.6667, 0.4558], ["Ga", 0.3333, 1.0, 0.4558], ["Ga", 0.1667, 0.1667, 0.4558], ["Ga", 0.3333, 0.5, 0.4558], ["Ga", 0.5, 0.8333, 0.4558], ["Ga", 0.5, 0.3333, 0.4558], ["Ga", 0.6667, 0.6667, 0.4558], ["Ga", 0.8333, 1.0, 0.4558], ["Ga", 0.6667, 0.1667, 0.4558], ["Ga", 0.8333, 0.5, 0.4558], ["Ga", 0.0, 0.8333, 0.4558], ["Ga", 1.0, 0.3333, 0.4558], ["N", 0.0, 0.5, 0.4414], ["N", 0.1667, 0.8333, 0.4414], ["N", 0.0, 0.0, 0.4414], ["N", 0.1667, 0.3333, 0.4414], ["N", 0.3333, 0.6667, 0.4414], ["N", 0.3333, 0.1667, 0.4414], ["N", 0.5, 0.5, 0.4414], ["N", 0.6667, 0.8333, 0.4414], ["N", 0.5, 0.0, 0.4414], ["N", 0.6667, 0.3333, 0.4414], ["N", 0.8333, 0.6667, 0.4414], ["N", 0.8333, 0.1667, 0.4414], ["Ga", 0.0, 0.5, 0.3974], ["Ga", 0.1667, 0.8333, 0.3974], ["Ga", 0.0, 0.0, 0.3974], ["Ga", 0.1667, 0.3333, 0.3974], ["Ga", 0.3333, 0.6667, 0.3974], ["Ga", 0.3333, 0.1667, 0.3974], ["Ga", 0.5, 0.5, 0.3974], ["Ga", 0.6667, 0.8333, 0.3974], ["Ga", 0.5, 0.0, 0.3974], ["Ga", 0.6667, 0.3333, 0.3974], ["Ga", 0.8333, 0.6667, 0.3974], ["Ga", 0.8333, 0.1667, 0.3974], ["N", 0.1667, 0.6667, 0.383], ["N", 0.3333, 1.0, 0.383], ["N", 0.1667, 0.1667, 0.383], ["N", 0.3333, 0.5, 0.383], ["N", 0.5, 0.8333, 0.383], ["N", 0.5, 0.3333, 0.383], ["N", 0.6667, 0.6667, 0.383], ["N", 0.8333, 1.0, 0.383], ["N", 0.6667, 0.1667, 0.383], ["N", 0.8333, 0.5, 0.383], ["N", 0.0, 0.8333, 0.383], ["N", 1.0, 0.3333, 0.383], ["H", 0.3333, 1.0, 0.3601], ["H", 0.1667, 0.1667, 0.3601], ["H", 0.3333, 0.5, 0.3601], ["H", 0.5, 0.8333, 0.3601], ["H", 0.6667, 0.6667, 0.3601], ["H", 0.6667, 0.1667, 0.3601], ["H", 0.8333, 0.5, 0.3601], ["H", 0.0, 0.8333, 0.3601], ["H", 1.0, 0.3333, 0.3601], ["Ga", 0.997, 0.4975, 0.001], ["Ga", 0.1657, 0.8352, 0.9985], ["Ga", 0.0002, 0.9969, 0.0001], ["Ga", 0.1613, 0.3291, 0.001], ["Ga", 0.3436, 0.6647, 0.9982], ["Ga", 0.3308, 0.1658, 0.0], ["Ga", 0.5029, 0.4961, 0.9996], ["Ga", 0.6688, 0.8331, 0.9998], ["Ga", 0.4958, 0.9934, 1.0], ["Ga", 0.6665, 0.3281, 0.001], ["Ga", 0.8328, 0.6623, 0.9989], ["Ga", 0.8328, 0.1619, 0.0112], ["N", 0.1719, 0.6665, 0.0117], ["N", 0.3323, 0.9991, 0.0141], ["N", 0.1643, 0.1644, 0.0151], ["N", 0.3331, 0.495, 0.0134], ["N", 0.5009, 0.8308, 0.0148], ["N", 0.5002, 0.3292, 0.0145], ["N", 0.6671, 0.6659, 0.0139], ["N", 0.8352, 0.9962, 0.0159], ["N", 0.6632, 0.1598, 0.0151], ["N", 0.8314, 0.4963, 0.0153], ["N", 0.9984, 0.8295, 0.0144], ["N", 0.998, 0.3325, 0.0166], ["Ga", 0.1685, 0.6678, 0.0572], ["Ga", 0.3325, 0.9998, 0.0581], ["Ga", 0.1665, 0.1661, 0.0586], ["Ga", 0.334, 0.5001, 0.0579], ["Ga", 0.4999, 0.8327, 0.0583], ["Ga", 0.4994, 0.3329, 0.0584], ["Ga", 0.667, 0.6663, 0.0579], ["Ga", 0.8337, 0.9965, 0.06], ["Ga", 0.6635, 0.1659, 0.0598], ["Ga", 0.8332, 0.5002, 0.0586], ["Ga", 0.9999, 0.8323, 0.0581], ["Ga", 0.0023, 0.3358, 0.0603], ["N", 0.0, 0.5, 0.0728], ["N", 0.1667, 0.8333, 0.0728], ["N", 0.0, 0.0, 0.0728], ["N", 0.1667, 0.3333, 0.0728], ["N", 0.3333, 0.6667, 0.0728], ["N", 0.3333, 0.1667, 0.0728], ["N", 0.5, 0.5, 0.0728], ["N", 0.6667, 0.8333, 0.0728], ["N", 0.5, 0.0, 0.0728], ["N", 0.6667, 0.3333, 0.0728], ["N", 0.8333, 0.6667, 0.0728], ["N", 0.8333, 0.1667, 0.0728], ["Ga", 0.0, 0.5, 0.1168], ["Ga", 0.1667, 0.8333, 0.1168], ["Ga", 0.0, 0.0, 0.1168], ["Ga", 0.1667, 0.3333, 0.1168], ["Ga", 0.3333, 0.6667, 0.1168], ["Ga", 0.3333, 0.1667, 0.1168], ["Ga", 0.5, 0.5, 0.1168], ["Ga", 0.6667, 0.8333, 0.1168], ["Ga", 0.5, 0.0, 0.1168], ["Ga", 0.6667, 0.3333, 0.1168], ["Ga", 0.8333, 0.6667, 0.1168], ["Ga", 0.8333, 0.1667, 0.1168], ["N", 0.1667, 0.6667, 0.1312], ["N", 0.3333, 1.0, 0.1312], ["N", 0.1667, 0.1667, 0.1312], ["N", 0.3333, 0.5, 0.1312], ["N", 0.5, 0.8333, 0.1312], ["N", 0.5, 0.3333, 0.1312], ["N", 0.6667, 0.6667, 0.1312], ["N", 0.8333, 1.0, 0.1312], ["N", 0.6667, 0.1667, 0.1312], ["N", 0.8333, 0.5, 0.1312], ["N", 0.0, 0.8333, 0.1312], ["N", 1.0, 0.3333, 0.1312], ["Ga", 0.1667, 0.6667, 0.1752], ["Ga", 0.3333, 1.0, 0.1752], ["Ga", 0.1667, 0.1667, 0.1752], ["Ga", 0.3333, 0.5, 0.1752], ["Ga", 0.5, 0.8333, 0.1752], ["Ga", 0.5, 0.3333, 0.1752], ["Ga", 0.6667, 0.6667, 0.1752], ["Ga", 0.8333, 1.0, 0.1752], ["Ga", 0.6667, 0.1667, 0.1752], ["Ga", 0.8333, 0.5, 0.1752], ["Ga", 0.0, 0.8333, 0.1752], ["Ga", 1.0, 0.3333, 0.1752], ["N", 0.0, 0.5, 0.1896], ["N", 0.1667, 0.8333, 0.1896], ["N", 0.0, 0.0, 0.1896], ["N", 0.1667, 0.3333, 0.1896], ["N", 0.3333, 0.6667, 0.1896], ["N", 0.3333, 0.1667, 0.1896], ["N", 0.5, 0.5, 0.1896], ["N", 0.6667, 0.8333, 0.1896], ["N", 0.5, 0.0, 0.1896], ["N", 0.6667, 0.3333, 0.1896], ["N", 0.8333, 0.6667, 0.1896], ["N", 0.8333, 0.1667, 0.1896], ["Ga", 0.0, 0.5, 0.2337], ["Ga", 0.1667, 0.8333, 0.2337], ["Ga", 0.0, 0.0, 0.2337], ["Ga", 0.1667, 0.3333, 0.2337], ["Ga", 0.3333, 0.6667, 0.2337], ["Ga", 0.3333, 0.1667, 0.2337], ["Ga", 0.5, 0.5, 0.2337], ["Ga", 0.6667, 0.8333, 0.2337], ["Ga", 0.5, 0.0, 0.2337], ["Ga", 0.6667, 0.3333, 0.2337], ["Ga", 0.8333, 0.6667, 0.2337], ["Ga", 0.8333, 0.1667, 0.2337], ["N", 0.1667, 0.6667, 0.248], ["N", 0.3333, 1.0, 0.248], ["N", 0.1667, 0.1667, 0.248], ["N", 0.3333, 0.5, 0.248], ["N", 0.5, 0.8333, 0.248], ["N", 0.5, 0.3333, 0.248], ["N", 0.6667, 0.6667, 0.248], ["N", 0.8333, 1.0, 0.248], ["N", 0.6667, 0.1667, 0.248], ["N", 0.8333, 0.5, 0.248], ["N", 0.0, 0.8333, 0.248], ["N", 1.0, 0.3333, 0.248], ["H", 0.3333, 1.0, 0.271], ["H", 0.1667, 0.1667, 0.271], ["H", 0.3333, 0.5, 0.271], ["H", 0.5, 0.8333, 0.271], ["H", 0.6667, 0.6667, 0.271], ["H", 0.6667, 0.1667, 0.271], ["H", 0.8333, 0.5, 0.271], ["H", 0.0, 0.8333, 0.271], ["H", 1.0, 0.3333, 0.271], ["Zr", 0.2235, 0.1655, 0.8132], ["O", 0.8334, 0.6892, 0.6716], ["O", 0.6745, 0.0659, 0.9081], ["O", 0.3591, 0.1736, 0.6769], ["O", 0.4806, 0.9788, 0.8469], ["Zr", 0.0762, 0.8987, 0.7633], ["O", 0.3681, 0.8414, 0.9055], ["O", 0.2227, 0.1677, 0.8584], ["O", 0.7963, 0.0907, 0.8486], ["Zr", 0.5065, 0.7874, 0.7506], ["O", 0.5662, 0.7341, 0.8348], ["O", 0.3583, 0.6046, 0.7763], ["O", 0.2268, 0.0099, 0.7284], ["O", 0.0265, 0.0065, 0.7932], ["Zr", 0.9422, 0.3039, 0.8198], ["O", 0.5885, 0.5137, 0.9012], ["O", 0.635, 0.5088, 0.787], ["O", 0.2514, 0.5359, 0.9012], ["O", 0.6363, 0.2829, 0.7257], ["O", 0.4384, 0.2506, 0.8275], ["O", 0.0766, 0.4224, 0.7839], ["O", 0.2805, 0.7581, 0.8093], ["O", 0.6685, 0.3534, 0.6706], ["Zr", 0.9895, 0.6905, 0.6947], ["O", 0.7915, 0.3847, 0.7802], ["O", 0.52, 0.4883, 0.9583], ["O", 0.8263, 0.8071, 0.8999], ["O", 0.124, 0.0087, 0.9087], ["Zr", 0.1796, 0.3653, 0.8697], ["Zr", 0.8177, 0.3456, 0.6972], ["Zr", 0.6355, 0.3546, 0.8106], ["Zr", 0.4229, 0.5316, 0.9235], ["O", 0.6661, 0.5413, 0.7239], ["Zr", 0.447, 0.3393, 0.8697], ["O", 0.7598, 0.3112, 0.8405], ["Zr", 0.4807, 0.5578, 0.8025], ["O", 0.815, 0.1933, 0.7239], ["O", 0.693, 0.8542, 0.6717], ["La", 0.166, 0.6522, 0.9325], ["N", 0.181, 0.8273, 0.6768], ["La", 0.9705, 0.0136, 0.8696], ["O", 0.5093, 0.9944, 0.6736], ["La", 0.7739, 0.9299, 0.8032], ["O", 0.9958, 0.9939, 0.9588], ["O", 0.0243, 0.0173, 0.6736], ["La", 0.3595, 0.0435, 0.9223], ["O", 0.1981, 0.4984, 0.7276], ["Zr", 0.1862, 0.3547, 0.7556], ["N", 0.9141, 0.773, 0.731], ["Zr", 0.411, 0.9698, 0.805], ["Zr", 0.5499, 0.8768, 0.9307], ["O", 0.0215, 0.2105, 0.902], ["N", 0.0611, 0.4609, 0.8525], ["O", 0.2955, 0.7869, 0.7416], ["O", 0.6608, 0.4994, 0.8481], ["La", 0.9151, 0.5545, 0.8642], ["Zr", 0.6914, 0.0138, 0.6961], ["O", 0.8274, 0.1552, 0.7867], ["Zr", 0.6856, 0.1613, 0.7599], ["O", 0.8346, 0.8104, 0.8417], ["O", 0.9695, 0.5107, 0.6709], ["La", 0.8739, 0.2722, 0.9338], ["Zr", 0.1683, 0.6358, 0.7732], ["O", 0.6796, 0.8756, 0.9601], ["O", 0.1913, 0.3222, 0.6728], ["O", 0.0827, 0.1676, 0.7376], ["O", 0.6224, 0.7327, 0.7772], ["O", 0.6707, 0.3082, 0.9597], ["N", 0.3148, 0.3313, 0.9065], ["Zr", 0.5261, 0.3596, 0.7022], ["O", 0.814, 0.1867, 0.6691], ["N", 0.3776, 0.476, 0.8483], ["O", 0.7233, 0.9003, 0.7297], ["N", 0.0201, 0.6986, 0.7791], ["O", 0.1566, 0.8405, 0.9567], ["O", 0.8165, 0.4169, 0.9064], ["Zr", 0.9705, 0.8219, 0.9312], ["O", 0.5366, 0.7227, 0.8986], ["Zr", 0.1736, 0.149, 0.7], ["O", 0.5042, 0.4978, 0.6724], ["Zr", 0.7227, 0.7359, 0.7065], ["O", 0.5634, 0.9464, 0.7841], ["O", 0.5206, 0.2084, 0.8865], ["Zr", 0.1547, 0.1823, 0.9343], ["O", 0.2526, 0.0052, 0.7953], ["O", 0.312, 0.3442, 0.7883], ["O", 0.0342, 0.7145, 0.9014], ["O", 0.4821, 0.9799, 0.9587], ["La", 0.3613, 0.7104, 0.8596], ["Zr", 0.6503, 0.1312, 0.8671], ["O", 0.9893, 0.4718, 0.9604], ["Zr", 0.6696, 0.684, 0.8677], ["O", 0.3475, 0.3487, 0.722], ["Zr", 0.6971, 0.4728, 0.9353], ["O", 0.5387, 0.1675, 0.7868], ["O", 0.9224, 0.5212, 0.7255], ["O", 0.3082, 0.1661, 0.959], ["O", 0.0683, 0.2265, 0.8303], ["N", 0.8329, 0.6465, 0.9567], ["O", 0.115, 0.3061, 0.9609], ["Zr", 0.3311, 0.5158, 0.6937], ["O", 0.5059, 0.6657, 0.7169], ["Zr", 0.34, 0.9353, 0.7056], ["Zr", 0.8206, 0.5704, 0.7575], ["O", 0.5434, 0.9864, 0.7288], ["O", 0.3254, 0.6576, 0.6697], ["O", 0.3811, 0.6668, 0.9558]]}, "structure_after_r2scan": {"lattice_angstrom": [[9.567, 5.524, 0.0], [-9.567, 5.524, 0.0], [0.0, 0.0, 44.462]], "sites_fractional": [["Ga", 0.0003, 0.505, 0.6302], ["Ga", 0.1703, 0.8346, 0.6337], ["Ga", 0.0025, 0.0022, 0.6323], ["Ga", 0.1685, 0.332, 0.6312], ["Ga", 0.3329, 0.6691, 0.629], ["Ga", 0.3373, 0.1684, 0.6334], ["Ga", 0.5008, 0.5014, 0.6304], ["Ga", 0.6694, 0.8369, 0.6301], ["Ga", 0.501, 0.0014, 0.6313], ["Ga", 0.6668, 0.3373, 0.6291], ["Ga", 0.8324, 0.67, 0.6297], ["Ga", 0.8337, 0.1716, 0.6285], ["N", 0.1661, 0.6698, 0.6159], ["N", 0.3343, 0.0018, 0.6179], ["N", 0.1709, 0.1669, 0.6171], ["N", 0.3338, 0.5001, 0.6161], ["N", 0.5026, 0.8364, 0.6163], ["N", 0.4982, 0.3337, 0.6165], ["N", 0.6661, 0.669, 0.6162], ["N", 0.8373, 0.0045, 0.6165], ["N", 0.6643, 0.1688, 0.6156], ["N", 0.8328, 0.5038, 0.6154], ["N", 0.0033, 0.8359, 0.6174], ["N", 0.004, 0.3381, 0.6169], ["Ga", 0.1663, 0.6676, 0.5726], ["Ga", 0.3331, 0.0002, 0.5736], ["Ga", 0.1677, 0.1665, 0.5733], ["Ga", 0.3333, 0.4996, 0.5726], ["Ga", 0.5006, 0.8341, 0.5726], ["Ga", 0.4988, 0.3327, 0.5727], ["Ga", 0.6664, 0.6668, 0.5724], ["Ga", 0.8346, 0.0004, 0.5727], ["Ga", 0.6656, 0.1665, 0.5722], ["Ga", 0.8334, 0.5007, 0.5721], ["Ga", 0.0014, 0.8342, 0.5734], ["Ga", 0.0015, 0.3346, 0.5727], ["N", 0.0, 0.5, 0.5582], ["N", 0.1667, 0.8333, 0.5582], ["N", 0.0, 0.0, 0.5582], ["N", 0.1667, 0.3333, 0.5582], ["N", 0.3333, 0.6667, 0.5582], ["N", 0.3333, 0.1667, 0.5582], ["N", 0.5, 0.5, 0.5582], ["N", 0.6667, 0.8333, 0.5582], ["N", 0.5, 0.0, 0.5582], ["N", 0.6667, 0.3333, 0.5582], ["N", 0.8333, 0.6667, 0.5582], ["N", 0.8333, 0.1667, 0.5582], ["Ga", 0.0, 0.5, 0.5142], ["Ga", 0.1667, 0.8333, 0.5142], ["Ga", 0.0, 0.0, 0.5142], ["Ga", 0.1667, 0.3333, 0.5142], ["Ga", 0.3333, 0.6667, 0.5142], ["Ga", 0.3333, 0.1667, 0.5142], ["Ga", 0.5, 0.5, 0.5142], ["Ga", 0.6667, 0.8333, 0.5142], ["Ga", 0.5, 0.0, 0.5142], ["Ga", 0.6667, 0.3333, 0.5142], ["Ga", 0.8333, 0.6667, 0.5142], ["Ga", 0.8333, 0.1667, 0.5142], ["N", 0.1667, 0.6667, 0.4998], ["N", 0.3333, 1.0, 0.4998], ["N", 0.1667, 0.1667, 0.4998], ["N", 0.3333, 0.5, 0.4998], ["N", 0.5, 0.8333, 0.4998], ["N", 0.5, 0.3333, 0.4998], ["N", 0.6667, 0.6667, 0.4998], ["N", 0.8333, 1.0, 0.4998], ["N", 0.6667, 0.1667, 0.4998], ["N", 0.8333, 0.5, 0.4998], ["N", 0.0, 0.8333, 0.4998], ["N", 1.0, 0.3333, 0.4998], ["Ga", 0.1667, 0.6667, 0.4558], ["Ga", 0.3333, 1.0, 0.4558], ["Ga", 0.1667, 0.1667, 0.4558], ["Ga", 0.3333, 0.5, 0.4558], ["Ga", 0.5, 0.8333, 0.4558], ["Ga", 0.5, 0.3333, 0.4558], ["Ga", 0.6667, 0.6667, 0.4558], ["Ga", 0.8333, 1.0, 0.4558], ["Ga", 0.6667, 0.1667, 0.4558], ["Ga", 0.8333, 0.5, 0.4558], ["Ga", 0.0, 0.8333, 0.4558], ["Ga", 1.0, 0.3333, 0.4558], ["N", 0.0, 0.5, 0.4414], ["N", 0.1667, 0.8333, 0.4414], ["N", 0.0, 0.0, 0.4414], ["N", 0.1667, 0.3333, 0.4414], ["N", 0.3333, 0.6667, 0.4414], ["N", 0.3333, 0.1667, 0.4414], ["N", 0.5, 0.5, 0.4414], ["N", 0.6667, 0.8333, 0.4414], ["N", 0.5, 0.0, 0.4414], ["N", 0.6667, 0.3333, 0.4414], ["N", 0.8333, 0.6667, 0.4414], ["N", 0.8333, 0.1667, 0.4414], ["Ga", 0.0, 0.5, 0.3974], ["Ga", 0.1667, 0.8333, 0.3974], ["Ga", 0.0, 0.0, 0.3974], ["Ga", 0.1667, 0.3333, 0.3974], ["Ga", 0.3333, 0.6667, 0.3974], ["Ga", 0.3333, 0.1667, 0.3974], ["Ga", 0.5, 0.5, 0.3974], ["Ga", 0.6667, 0.8333, 0.3974], ["Ga", 0.5, 0.0, 0.3974], ["Ga", 0.6667, 0.3333, 0.3974], ["Ga", 0.8333, 0.6667, 0.3974], ["Ga", 0.8333, 0.1667, 0.3974], ["N", 0.1667, 0.6667, 0.383], ["N", 0.3333, 1.0, 0.383], ["N", 0.1667, 0.1667, 0.383], ["N", 0.3333, 0.5, 0.383], ["N", 0.5, 0.8333, 0.383], ["N", 0.5, 0.3333, 0.383], ["N", 0.6667, 0.6667, 0.383], ["N", 0.8333, 1.0, 0.383], ["N", 0.6667, 0.1667, 0.383], ["N", 0.8333, 0.5, 0.383], ["N", 0.0, 0.8333, 0.383], ["N", 1.0, 0.3333, 0.383], ["H", 0.3333, 1.0, 0.3601], ["H", 0.1667, 0.1667, 0.3601], ["H", 0.3333, 0.5, 0.3601], ["H", 0.5, 0.8333, 0.3601], ["H", 0.6667, 0.6667, 0.3601], ["H", 0.6667, 0.1667, 0.3601], ["H", 0.8333, 0.5, 0.3601], ["H", 0.0, 0.8333, 0.3601], ["H", 1.0, 0.3333, 0.3601], ["Ga", 0.9965, 0.4975, 0.0008], ["Ga", 0.1656, 0.8356, 0.9982], ["Ga", 0.0004, 0.9975, 0.9998], ["Ga", 0.1615, 0.3295, 0.0008], ["Ga", 0.3431, 0.6652, 0.998], ["Ga", 0.3309, 0.1663, 0.9996], ["Ga", 0.5026, 0.4968, 0.9994], ["Ga", 0.6684, 0.8339, 0.9995], ["Ga", 0.4956, 0.9941, 0.9996], ["Ga", 0.6662, 0.3292, 0.0007], ["Ga", 0.8325, 0.6627, 0.9982], ["Ga", 0.833, 0.1626, 0.0105], ["N", 0.1715, 0.6668, 0.0118], ["N", 0.3322, 0.9996, 0.014], ["N", 0.1645, 0.1648, 0.0151], ["N", 0.3333, 0.4957, 0.0134], ["N", 0.5007, 0.8315, 0.0147], ["N", 0.4999, 0.3299, 0.0145], ["N", 0.6669, 0.6666, 0.0138], ["N", 0.8352, 0.9969, 0.0157], ["N", 0.6635, 0.1607, 0.0149], ["N", 0.8313, 0.497, 0.0152], ["N", 0.9984, 0.8299, 0.0142], ["N", 0.9983, 0.3328, 0.0165], ["Ga", 0.1686, 0.6679, 0.057], ["Ga", 0.3324, 0.9999, 0.0578], ["Ga", 0.1665, 0.1661, 0.0583], ["Ga", 0.3341, 0.5001, 0.0577], ["Ga", 0.4998, 0.8328, 0.0581], ["Ga", 0.4993, 0.333, 0.0581], ["Ga", 0.6671, 0.6664, 0.0576], ["Ga", 0.8338, 0.9966, 0.0597], ["Ga", 0.6635, 0.166, 0.0594], ["Ga", 0.8331, 0.5004, 0.0584], ["Ga", 0.9998, 0.8322, 0.0578], ["Ga", 0.0022, 0.3357, 0.0601], ["N", 0.0, 0.5, 0.0728], ["N", 0.1667, 0.8333, 0.0728], ["N", 0.0, 0.0, 0.0728], ["N", 0.1667, 0.3333, 0.0728], ["N", 0.3333, 0.6667, 0.0728], ["N", 0.3333, 0.1667, 0.0728], ["N", 0.5, 0.5, 0.0728], ["N", 0.6667, 0.8333, 0.0728], ["N", 0.5, 0.0, 0.0728], ["N", 0.6667, 0.3333, 0.0728], ["N", 0.8333, 0.6667, 0.0728], ["N", 0.8333, 0.1667, 0.0728], ["Ga", 0.0, 0.5, 0.1168], ["Ga", 0.1667, 0.8333, 0.1168], ["Ga", 0.0, 0.0, 0.1168], ["Ga", 0.1667, 0.3333, 0.1168], ["Ga", 0.3333, 0.6667, 0.1168], ["Ga", 0.3333, 0.1667, 0.1168], ["Ga", 0.5, 0.5, 0.1168], ["Ga", 0.6667, 0.8333, 0.1168], ["Ga", 0.5, 0.0, 0.1168], ["Ga", 0.6667, 0.3333, 0.1168], ["Ga", 0.8333, 0.6667, 0.1168], ["Ga", 0.8333, 0.1667, 0.1168], ["N", 0.1667, 0.6667, 0.1312], ["N", 0.3333, 1.0, 0.1312], ["N", 0.1667, 0.1667, 0.1312], ["N", 0.3333, 0.5, 0.1312], ["N", 0.5, 0.8333, 0.1312], ["N", 0.5, 0.3333, 0.1312], ["N", 0.6667, 0.6667, 0.1312], ["N", 0.8333, 1.0, 0.1312], ["N", 0.6667, 0.1667, 0.1312], ["N", 0.8333, 0.5, 0.1312], ["N", 0.0, 0.8333, 0.1312], ["N", 1.0, 0.3333, 0.1312], ["Ga", 0.1667, 0.6667, 0.1752], ["Ga", 0.3333, 1.0, 0.1752], ["Ga", 0.1667, 0.1667, 0.1752], ["Ga", 0.3333, 0.5, 0.1752], ["Ga", 0.5, 0.8333, 0.1752], ["Ga", 0.5, 0.3333, 0.1752], ["Ga", 0.6667, 0.6667, 0.1752], ["Ga", 0.8333, 1.0, 0.1752], ["Ga", 0.6667, 0.1667, 0.1752], ["Ga", 0.8333, 0.5, 0.1752], ["Ga", 0.0, 0.8333, 0.1752], ["Ga", 1.0, 0.3333, 0.1752], ["N", 0.0, 0.5, 0.1896], ["N", 0.1667, 0.8333, 0.1896], ["N", 0.0, 0.0, 0.1896], ["N", 0.1667, 0.3333, 0.1896], ["N", 0.3333, 0.6667, 0.1896], ["N", 0.3333, 0.1667, 0.1896], ["N", 0.5, 0.5, 0.1896], ["N", 0.6667, 0.8333, 0.1896], ["N", 0.5, 0.0, 0.1896], ["N", 0.6667, 0.3333, 0.1896], ["N", 0.8333, 0.6667, 0.1896], ["N", 0.8333, 0.1667, 0.1896], ["Ga", 0.0, 0.5, 0.2337], ["Ga", 0.1667, 0.8333, 0.2337], ["Ga", 0.0, 0.0, 0.2337], ["Ga", 0.1667, 0.3333, 0.2337], ["Ga", 0.3333, 0.6667, 0.2337], ["Ga", 0.3333, 0.1667, 0.2337], ["Ga", 0.5, 0.5, 0.2337], ["Ga", 0.6667, 0.8333, 0.2337], ["Ga", 0.5, 0.0, 0.2337], ["Ga", 0.6667, 0.3333, 0.2337], ["Ga", 0.8333, 0.6667, 0.2337], ["Ga", 0.8333, 0.1667, 0.2337], ["N", 0.1667, 0.6667, 0.248], ["N", 0.3333, 1.0, 0.248], ["N", 0.1667, 0.1667, 0.248], ["N", 0.3333, 0.5, 0.248], ["N", 0.5, 0.8333, 0.248], ["N", 0.5, 0.3333, 0.248], ["N", 0.6667, 0.6667, 0.248], ["N", 0.8333, 1.0, 0.248], ["N", 0.6667, 0.1667, 0.248], ["N", 0.8333, 0.5, 0.248], ["N", 0.0, 0.8333, 0.248], ["N", 1.0, 0.3333, 0.248], ["H", 0.3333, 1.0, 0.271], ["H", 0.1667, 0.1667, 0.271], ["H", 0.3333, 0.5, 0.271], ["H", 0.5, 0.8333, 0.271], ["H", 0.6667, 0.6667, 0.271], ["H", 0.6667, 0.1667, 0.271], ["H", 0.8333, 0.5, 0.271], ["H", 0.0, 0.8333, 0.271], ["H", 1.0, 0.3333, 0.271], ["Zr", 0.2222, 0.1689, 0.8131], ["O", 0.8321, 0.69, 0.6717], ["O", 0.6727, 0.0667, 0.908], ["O", 0.356, 0.1741, 0.6768], ["O", 0.4801, 0.982, 0.8468], ["Zr", 0.0739, 0.9018, 0.7637], ["O", 0.3666, 0.8419, 0.9055], ["O", 0.2209, 0.1692, 0.8584], ["O", 0.7963, 0.0946, 0.8484], ["Zr", 0.5024, 0.7886, 0.7506], ["O", 0.5625, 0.7342, 0.8345], ["O", 0.3545, 0.607, 0.7764], ["O", 0.2219, 0.0118, 0.7281], ["O", 0.0232, 0.0083, 0.7934], ["Zr", 0.9392, 0.305, 0.8198], ["O", 0.5865, 0.5147, 0.901], ["O", 0.6311, 0.5093, 0.7869], ["O", 0.2501, 0.5369, 0.9011], ["O", 0.6322, 0.2842, 0.7258], ["O", 0.4359, 0.2553, 0.8272], ["O", 0.0725, 0.4247, 0.7838], ["O", 0.2757, 0.7603, 0.8098], ["O", 0.6654, 0.3543, 0.6705], ["Zr", 0.9874, 0.692, 0.6951], ["O", 0.7876, 0.3865, 0.7802], ["O", 0.518, 0.4881, 0.9582], ["O", 0.8248, 0.8066, 0.8997], ["O", 0.1225, 0.0097, 0.9085], ["Zr", 0.1777, 0.3667, 0.8694], ["Zr", 0.8145, 0.3472, 0.6972], ["Zr", 0.6335, 0.357, 0.8107], ["Zr", 0.4214, 0.5333, 0.9235], ["O", 0.6626, 0.5434, 0.7236], ["Zr", 0.4453, 0.3405, 0.8698], ["O", 0.7583, 0.3133, 0.8404], ["Zr", 0.4772, 0.559, 0.8021], ["O", 0.8095, 0.1945, 0.7238], ["O", 0.6909, 0.8564, 0.6716], ["La", 0.1636, 0.6518, 0.9321], ["N", 0.1787, 0.829, 0.6768], ["La", 0.9688, 0.0152, 0.8691], ["O", 0.505, 0.9939, 0.6732], ["La", 0.7699, 0.9313, 0.803], ["O", 0.9949, 0.9945, 0.9587], ["O", 0.023, 0.0199, 0.6733], ["La", 0.3573, 0.0426, 0.9216], ["O", 0.1949, 0.4998, 0.7274], ["Zr", 0.1817, 0.357, 0.7558], ["N", 0.9113, 0.7754, 0.7309], ["Zr", 0.4081, 0.9713, 0.8051], ["Zr", 0.5493, 0.8783, 0.9304], ["O", 0.0209, 0.2112, 0.9021], ["N", 0.0614, 0.4647, 0.8523], ["O", 0.29, 0.7892, 0.7418], ["O", 0.6614, 0.503, 0.848], ["La", 0.9151, 0.5591, 0.8634], ["Zr", 0.6865, 0.0149, 0.6962], ["O", 0.8257, 0.1585, 0.7865], ["Zr", 0.682, 0.1636, 0.7601], ["O", 0.8309, 0.812, 0.8413], ["O", 0.9672, 0.5121, 0.6708], ["La", 0.8739, 0.2746, 0.9323], ["Zr", 0.1646, 0.6381, 0.7738], ["O", 0.6787, 0.8766, 0.9599], ["O", 0.1887, 0.3241, 0.6726], ["O", 0.0786, 0.1714, 0.7372], ["O", 0.619, 0.7334, 0.7767], ["O", 0.6687, 0.3101, 0.9596], ["N", 0.3142, 0.3326, 0.9065], ["Zr", 0.5227, 0.3609, 0.7024], ["O", 0.8108, 0.1869, 0.669], ["N", 0.376, 0.477, 0.8483], ["O", 0.7185, 0.9023, 0.7297], ["N", 0.0159, 0.6999, 0.779], ["O", 0.1549, 0.8405, 0.9566], ["O", 0.8152, 0.4193, 0.9061], ["Zr", 0.9687, 0.8233, 0.9309], ["O", 0.5359, 0.7248, 0.8985], ["Zr", 0.1701, 0.1503, 0.7001], ["O", 0.501, 0.4988, 0.6723], ["Zr", 0.7207, 0.7388, 0.7068], ["O", 0.5603, 0.9485, 0.7838], ["O", 0.5201, 0.2104, 0.8866], ["Zr", 0.1548, 0.1836, 0.934], ["O", 0.2515, 0.0087, 0.795], ["O", 0.3094, 0.3469, 0.788], ["O", 0.0328, 0.7171, 0.9012], ["O", 0.4812, 0.9809, 0.9586], ["La", 0.3575, 0.7104, 0.8593], ["Zr", 0.6494, 0.1338, 0.867], ["O", 0.988, 0.4706, 0.9604], ["Zr", 0.6669, 0.685, 0.8673], ["O", 0.3436, 0.3496, 0.7218], ["Zr", 0.6947, 0.473, 0.9349], ["O", 0.5362, 0.1694, 0.7873], ["O", 0.9157, 0.5215, 0.7254], ["O", 0.3073, 0.1657, 0.9588], ["O", 0.0683, 0.2308, 0.8301], ["N", 0.8313, 0.6466, 0.9562], ["O", 0.1172, 0.3076, 0.9608], ["Zr", 0.3287, 0.517, 0.694], ["O", 0.5023, 0.6684, 0.7168], ["Zr", 0.3369, 0.9379, 0.7058], ["Zr", 0.8161, 0.5724, 0.7576], ["O", 0.5383, 0.9878, 0.7286], ["O", 0.3212, 0.6549, 0.6693], ["O", 0.3793, 0.6673, 0.9559]]}, "definitions": "The barrier for holes is the channel's valence edge less the insulator's, and that for electrons is the insulator's conduction edge less the channel's. By our own rule, the glass's valence edge passes over one filled level for every 20 anions, which in oxides usually puts it 0.2 to 0.7 eV under the highest, and with nitrogen can put it further. Its conduction edge passes over up to as many empty levels that are spread over fewer than ten atoms.", "run_times": ["r²SCAN and HSE06 on the channel's crystal (4 atoms): 11 s on 16 vCPUs (Intel Xeon).", "melt, quench and vibrations of the glass with PET-MAD, 6 runs (98 atoms): 2,996 to 3,980 s each on 4 vCPUs (AMD EPYC).", "r²SCAN relaxation of the glass in the DFT code, 6 runs (98 atoms): 224 to 874 s each on 16 vCPUs (Intel Xeon).", "levels of the glass in the DFT code, once with HSE06 and twice with dielectric-dependent PBE0, 6 runs (98 atoms): 295 to 595 s each on 16 vCPUs (Intel Xeon).", "melt and quench of the insulator on the channel with PET-MAD, 10 runs (275 atoms): 1,145 to 1,849 s each on 16 vCPUs (AMD EPYC).", "r²SCAN relaxation of the stack in the DFT code, 10 runs (365 atoms): 373 to 1,210 s each on 16 vCPUs (Intel Xeon)."]}